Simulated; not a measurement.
{"series": "Atoms on a site of S, in monolayer SnS", "what_changes": "what is put in", "about": "These values are gathered from the members' own records, and the series may have further members that aren't given here. A pair of members is compared in the methods that have both. The methods disagree on it if two put it in opposite orders, each by more than any stated margin, and it's otherwise too close to tell if one is within that margin. Signs are counted likewise. A percentage is null where the mean size is within the margin. Agreement between methods doesn't show that they're right.", "quantities": [{"quantity": "the neutral defect's formation energy, with every element from its own phase, in eV", "methods_and_checks": ["Plane-wave DFT, of single defects or pairs in free-standing monolayers, in cells of 72 to 252 sites at Γ, with no spin–orbit coupling. Each charge's lowest shape and spin was searched for, and charged cells are corrected to a lone defect. HSE06, r²SCAN+rVV10 and rev-vdW-DF2 are relaxed on their own lattices. The screened hybrid, whose exact exchange follows the sheet's screening, is a single point on HSE06's structure. X_Y is X on a site of Y, v a vacancy, ad an adatom and i an interstitial. The levels missed their lab check, by about 15% of the gap against 12 that were measured on substrates, and ordered those no better than chance. HSE06's type of doping was right in 24 of 26 cases. No formation energy was checked against a measurement."], "members": [{"member": "v_S", "HSE06": 2.21, "r²SCAN+rVV10": 2.28, "rev-vdW-DF2": 2.02}, {"member": "H_S", "HSE06": 2.55, "r²SCAN+rVV10": 2.58, "rev-vdW-DF2": 2.49}, {"member": "B_S", "note": "At the charge 0 the same atoms were 0.6 eV lower as another defect, in HSE06, which isn't counted.", "HSE06": 4.13, "r²SCAN+rVV10": 4.15, "rev-vdW-DF2": 4.09}, {"member": "C_S", "HSE06": 4.67, "r²SCAN+rVV10": 4.67, "rev-vdW-DF2": 4.54}, {"member": "N_S", "HSE06": 2.94, "r²SCAN+rVV10": 2.55, "rev-vdW-DF2": 2.6}, {"member": "O_S", "note": "The defect bends or strains the whole cell, so its energies depend on the cell's size, and a substrate would change them.", "HSE06": -1.21, "r²SCAN+rVV10": -1.43, "rev-vdW-DF2": -1.33}, {"member": "F_S", "note": "In rev-vdW-DF2 a carrier spreads over the cell, unlike in HSE06.", "HSE06": -1.22, "r²SCAN+rVV10": -1.43, "rev-vdW-DF2": -1.48}, {"member": "Si_S", "HSE06": 3.02, "r²SCAN+rVV10": 3.16, "rev-vdW-DF2": 2.87}, {"member": "P_S", "HSE06": 2.0, "r²SCAN+rVV10": 1.95, "rev-vdW-DF2": 1.89}, {"member": "Cl_S", "note": "The defect overlaps its images, so this value depends on the cell's size. In r²SCAN+rVV10 it moves by +0.23 eV from Γ to the zone's boundary. In r²SCAN+rVV10 and rev-vdW-DF2 a carrier spreads over the cell, unlike in HSE06. At the charge 0, r²SCAN+rVV10 has another shape or spin than HSE06, and rev-vdW-DF2 starts from that.", "HSE06": 0.62, "r²SCAN+rVV10": 0.41, "rev-vdW-DF2": 0.2}, {"member": "Ge_S", "note": "At the charge 0, r²SCAN+rVV10 has another shape or spin than HSE06, and rev-vdW-DF2 starts from that.", "HSE06": 2.74, "r²SCAN+rVV10": 2.85, "rev-vdW-DF2": 2.55}, {"member": "As_S", "HSE06": 1.84, "r²SCAN+rVV10": 1.85, "rev-vdW-DF2": 1.85}, {"member": "Se_S", "HSE06": 0.06, "r²SCAN+rVV10": 0.15, "rev-vdW-DF2": 0.19}, {"member": "Br_S", "note": "At the charge 0, r²SCAN+rVV10 has another shape or spin than HSE06, and rev-vdW-DF2 starts from that.", "HSE06": 0.96, "r²SCAN+rVV10": 1.0, "rev-vdW-DF2": 0.81}, {"member": "Sn_S", "HSE06": 2.66, "r²SCAN+rVV10": 2.76, "rev-vdW-DF2": 2.58}, {"member": "Sb_S", "HSE06": 2.12, "r²SCAN+rVV10": 2.2, "rev-vdW-DF2": 2.18}, {"member": "Te_S", "HSE06": 0.58, "r²SCAN+rVV10": 0.76, "rev-vdW-DF2": 0.77}, {"member": "I_S", "note": "At the charge 0, r²SCAN+rVV10 has another shape or spin than HSE06, and rev-vdW-DF2 starts from that.", "HSE06": 1.46, "r²SCAN+rVV10": 1.54, "rev-vdW-DF2": 1.35}, {"member": "Au_S", "HSE06": 1.98, "r²SCAN+rVV10": 2.08, "rev-vdW-DF2": 1.82}, {"member": "Bi_S", "HSE06": 2.25, "r²SCAN+rVV10": 2.38, "rev-vdW-DF2": 2.25}], "agreement": {"margin": 0.1, "all methods": {"on_each_member's_sign": {"agree": 19, "disagree": 0, "too_close_to_tell": 1}, "on_each_pair's_order": {"agree": 173, "disagree": 2, "too_close_to_tell": 15}}, "r²SCAN+rVV10 against HSE06": {"on_each_member's_sign": {"agree": 19, "disagree": 0, "too_close_to_tell": 1}, "on_each_pair's_order": {"agree": 179, "disagree": 2, "too_close_to_tell": 9}, "mean_difference": 0.005, "mean_absolute_difference_as_percent_of_the_mean_size": 5.5, "mean_absolute_difference_in_changes_between_members_as_percent_of_their_mean_size": 9.1}, "rev-vdW-DF2 against HSE06": {"on_each_member's_sign": {"agree": 19, "disagree": 0, "too_close_to_tell": 1}, "on_each_pair's_order": {"agree": 174, "disagree": 0, "too_close_to_tell": 16}, "mean_difference": -0.106, "mean_absolute_difference_as_percent_of_the_mean_size": 7.0, "mean_absolute_difference_in_changes_between_members_as_percent_of_their_mean_size": 9.5}}}, {"quantity": "the (+1/0) level, in eV above the middle of each method's own gap", "methods_and_checks": ["Plane-wave DFT, of single defects or pairs in free-standing monolayers, in cells of 72 to 252 sites at Γ, with no spin–orbit coupling. Each charge's lowest shape and spin was searched for, and charged cells are corrected to a lone defect. HSE06, r²SCAN+rVV10 and rev-vdW-DF2 are relaxed on their own lattices. The screened hybrid, whose exact exchange follows the sheet's screening, is a single point on HSE06's structure. X_Y is X on a site of Y, v a vacancy, ad an adatom and i an interstitial. The levels missed their lab check, by about 15% of the gap against 12 that were measured on substrates, and ordered those no better than chance. HSE06's type of doping was right in 24 of 26 cases. No formation energy was checked against a measurement."], "members": [{"member": "v_S", "note": "HSE06's gap is 2.23 eV.", "HSE06": -0.28, "screened hybrid": -0.3, "r²SCAN+rVV10": -0.42, "rev-vdW-DF2": -0.37}, {"member": "H_S", "note": "HSE06's gap is 2.23 eV.", "HSE06": 0.49, "screened hybrid": 0.42, "r²SCAN+rVV10": 0.36, "rev-vdW-DF2": 0.49}, {"member": "B_S", "note": "HSE06's gap is 2.23 eV. At the charge 0 the same atoms were 0.6 eV lower as another defect, in HSE06, which isn't counted.", "HSE06": -0.14, "screened hybrid": -0.24, "r²SCAN+rVV10": -0.3, "rev-vdW-DF2": -0.23}, {"member": "C_S", "note": "HSE06's gap is 2.23 eV.", "HSE06": -0.68, "screened hybrid": -0.72, "r²SCAN+rVV10": -0.76, "rev-vdW-DF2": -0.73}, {"member": "N_S", "note": "HSE06's gap is 2.23 eV.", "HSE06": -0.66, "screened hybrid": -0.82, "r²SCAN+rVV10": -0.88, "rev-vdW-DF2": -0.74}, {"member": "O_S", "note": "HSE06's gap is 2.23 eV. In HSE06 and the screened hybrid the perfect sheet's own level for trapped holes is deeper than this one or within 0.2 eV of it, so in this step the defect holds them little better, if at all. At the charge +1, r²SCAN+rVV10 has another shape or spin than HSE06, and rev-vdW-DF2 starts from that. At the charge +1 the carrier is lower when spread over the cell in r²SCAN+rVV10, where a higher state that holds it is counted. In HSE06 the charge +1 is never the lowest (negative U).", "HSE06": -1.31, "screened hybrid": -1.48, "r²SCAN+rVV10": -1.45}, {"member": "F_S", "note": "HSE06's gap is 2.23 eV. In rev-vdW-DF2 a carrier spreads over the cell, unlike in HSE06. In HSE06 the charge 0 is never the lowest (negative U).", "HSE06": 0.57, "screened hybrid": 0.5, "r²SCAN+rVV10": 0.42, "rev-vdW-DF2": 0.43}, {"member": "Si_S", "note": "HSE06's gap is 2.23 eV. In HSE06 the charge +1 is never the lowest (negative U).", "HSE06": -0.46, "screened hybrid": -0.48, "r²SCAN+rVV10": -0.53, "rev-vdW-DF2": -0.49}, {"member": "P_S", "note": "HSE06's gap is 2.23 eV.", "HSE06": -0.38, "screened hybrid": -0.46, "r²SCAN+rVV10": -0.69, "rev-vdW-DF2": -0.47}, {"member": "Cl_S", "note": "HSE06's gap is 2.23 eV. The defect overlaps its images, so this value depends on the cell's size. In r²SCAN+rVV10 it moves by +0.23 eV from Γ to the zone's boundary. In r²SCAN+rVV10, rev-vdW-DF2 and r²SCAN+rVV10 with spin–orbit coupling a carrier spreads over the cell, unlike in HSE06. At the charge 0, r²SCAN+rVV10 has another shape or spin than HSE06, and rev-vdW-DF2 starts from that. In HSE06 the charge 0 is never the lowest (negative U).", "HSE06": 0.72, "screened hybrid": 0.69, "r²SCAN+rVV10": 0.6, "rev-vdW-DF2": 0.52}, {"member": "Ge_S", "note": "HSE06's gap is 2.23 eV. At the charge 0, r²SCAN+rVV10 has another shape or spin than HSE06, and rev-vdW-DF2 starts from that. In HSE06 the charge +1 is never the lowest (negative U).", "HSE06": -0.45, "screened hybrid": -0.47, "r²SCAN+rVV10": -0.54, "rev-vdW-DF2": -0.46}, {"member": "As_S", "note": "HSE06's gap is 2.23 eV. At the charge +1, r²SCAN+rVV10 has another shape or spin than HSE06, and rev-vdW-DF2 starts from that.", "HSE06": -0.5, "screened hybrid": -0.64, "r²SCAN+rVV10": -0.74, "rev-vdW-DF2": -0.6}, {"member": "Se_S", "note": "HSE06's gap is 2.23 eV. In HSE06 and the screened hybrid the perfect sheet's own level for trapped holes is deeper than this one or within 0.2 eV of it, so in this step the defect holds them little better, if at all. In HSE06 the charge +1 is never the lowest (negative U).", "HSE06": -1.21, "screened hybrid": -1.27}, {"member": "Br_S", "note": "HSE06's gap is 2.23 eV. At the charge 0, r²SCAN+rVV10 has another shape or spin than HSE06, and rev-vdW-DF2 starts from that. In HSE06 the charge 0 is never the lowest (negative U).", "HSE06": 0.7, "screened hybrid": 0.69, "r²SCAN+rVV10": 0.55, "rev-vdW-DF2": 0.48}, {"member": "Sn_S", "note": "HSE06's gap is 2.23 eV.", "HSE06": -0.48, "screened hybrid": -0.5, "r²SCAN+rVV10": -0.52, "rev-vdW-DF2": -0.36}, {"member": "Sb_S", "note": "HSE06's gap is 2.23 eV.", "HSE06": -0.36, "screened hybrid": -0.52, "r²SCAN+rVV10": -0.56, "rev-vdW-DF2": -0.37}, {"member": "Te_S", "note": "HSE06's gap is 2.23 eV. The defect overlaps its images, so this value depends on the cell's size. In r²SCAN+rVV10 it moves by -0.14 eV from Γ to the zone's boundary. In HSE06 and the screened hybrid the perfect sheet's own level for trapped holes is deeper than this one or within 0.2 eV of it, so in this step the defect holds them little better, if at all. In HSE06 the charge +1 is never the lowest (negative U).", "HSE06": -1.07, "screened hybrid": -1.14, "r²SCAN+rVV10": -1.06}, {"member": "I_S", "note": "HSE06's gap is 2.23 eV. At the charge 0, r²SCAN+rVV10 has another shape or spin than HSE06, and rev-vdW-DF2 starts from that. In HSE06 the charge 0 is never the lowest (negative U).", "HSE06": 0.64, "screened hybrid": 0.62, "r²SCAN+rVV10": 0.44, "rev-vdW-DF2": 0.39}, {"member": "Au_S", "note": "HSE06's gap is 2.23 eV.", "HSE06": 0.23, "screened hybrid": 0.15, "r²SCAN+rVV10": 0.13, "rev-vdW-DF2": 0.26}, {"member": "Bi_S", "note": "HSE06's gap is 2.23 eV.", "HSE06": -0.3, "screened hybrid": -0.41, "r²SCAN+rVV10": -0.46, "rev-vdW-DF2": -0.36}], "agreement": {"margin": 0.1, "all methods": {"on_each_member's_sign": {"agree": 20, "disagree": 0}, "on_each_pair's_order": {"agree": 151, "disagree": 0, "too_close_to_tell": 39}}, "screened hybrid against HSE06": {"on_each_member's_sign": {"agree": 20, "disagree": 0}, "on_each_pair's_order": {"agree": 160, "disagree": 0, "too_close_to_tell": 30}, "mean_difference": -0.0725, "mean_absolute_difference_as_percent_of_the_mean_size": 12.5, "mean_absolute_difference_in_changes_between_members_as_percent_of_their_mean_size": 8.4}, "r²SCAN+rVV10 against HSE06": {"on_each_member's_sign": {"agree": 19, "disagree": 0}, "on_each_pair's_order": {"agree": 139, "disagree": 0, "too_close_to_tell": 32}, "mean_difference": -0.142, "mean_absolute_difference_as_percent_of_the_mean_size": 26.0, "mean_absolute_difference_in_changes_between_members_as_percent_of_their_mean_size": 12.4}, "rev-vdW-DF2 against HSE06": {"on_each_member's_sign": {"agree": 17, "disagree": 0}, "on_each_pair's_order": {"agree": 103, "disagree": 0, "too_close_to_tell": 33}, "mean_difference": -0.0747, "mean_absolute_difference_as_percent_of_the_mean_size": 19.5, "mean_absolute_difference_in_changes_between_members_as_percent_of_their_mean_size": 18.4}}}, {"quantity": "the (0/-1) level, in eV above the middle of each method's own gap", "methods_and_checks": ["Plane-wave DFT, of single defects or pairs in free-standing monolayers, in cells of 72 to 252 sites at Γ, with no spin–orbit coupling. Each charge's lowest shape and spin was searched for, and charged cells are corrected to a lone defect. HSE06, r²SCAN+rVV10 and rev-vdW-DF2 are relaxed on their own lattices. The screened hybrid, whose exact exchange follows the sheet's screening, is a single point on HSE06's structure. X_Y is X on a site of Y, v a vacancy, ad an adatom and i an interstitial. The levels missed their lab check, by about 15% of the gap against 12 that were measured on substrates, and ordered those no better than chance. HSE06's type of doping was right in 24 of 26 cases. No formation energy was checked against a measurement."], "members": [{"member": "v_S", "note": "HSE06's gap is 2.23 eV.", "HSE06": 0.76, "screened hybrid": 0.71, "r²SCAN+rVV10": 0.65, "rev-vdW-DF2": 0.74}, {"member": "H_S", "note": "HSE06's gap is 2.23 eV. At the charge -1, r²SCAN+rVV10 has another shape or spin than HSE06, and rev-vdW-DF2 starts from that. At the charge -1 the same atoms were 0.3 eV lower as another defect, in HSE06, which isn't counted.", "HSE06": 0.51, "screened hybrid": 0.51, "r²SCAN+rVV10": 0.44, "rev-vdW-DF2": 0.43}, {"member": "B_S", "note": "HSE06's gap is 2.23 eV. At the charge 0 the same atoms were 0.6 eV lower as another defect, in HSE06, which isn't counted.", "HSE06": 0.13, "screened hybrid": 0.06, "r²SCAN+rVV10": 0.11, "rev-vdW-DF2": 0.04}, {"member": "C_S", "note": "HSE06's gap is 2.23 eV.", "HSE06": 0.39, "screened hybrid": 0.22, "r²SCAN+rVV10": 0.1, "rev-vdW-DF2": 0.2}, {"member": "N_S", "note": "HSE06's gap is 2.23 eV.", "HSE06": -0.35, "screened hybrid": -0.37, "r²SCAN+rVV10": -0.39, "rev-vdW-DF2": -0.36}, {"member": "O_S", "note": "HSE06's gap is 2.23 eV. In HSE06 and the screened hybrid the perfect sheet's own level for trapped electrons is deeper than this one or within 0.2 eV of it, so in this step the defect holds them little better, if at all. At the charge -1 the carrier is lower when spread over the cell in HSE06, where a higher state that holds it is counted. In HSE06 the charge -1 is never the lowest (negative U).", "HSE06": 1.31, "screened hybrid": 1.4, "r²SCAN+rVV10": 1.11, "rev-vdW-DF2": 1.02}, {"member": "F_S", "note": "HSE06's gap is 2.23 eV. In rev-vdW-DF2 a carrier spreads over the cell, unlike in HSE06. In HSE06 the charge 0 is never the lowest (negative U).", "HSE06": 0.35, "screened hybrid": 0.4, "r²SCAN+rVV10": 0.32, "rev-vdW-DF2": 0.58}, {"member": "Si_S", "note": "HSE06's gap is 2.23 eV.", "HSE06": 0.36, "screened hybrid": 0.23, "r²SCAN+rVV10": 0.12, "rev-vdW-DF2": 0.32}, {"member": "P_S", "note": "HSE06's gap is 2.23 eV.", "HSE06": -0.37, "screened hybrid": -0.39, "r²SCAN+rVV10": -0.4, "rev-vdW-DF2": -0.35}, {"member": "Cl_S", "note": "HSE06's gap is 2.23 eV. The defect overlaps its images, so this value depends on the cell's size. In r²SCAN+rVV10 it moves by -0.21 eV from Γ to the zone's boundary. In r²SCAN+rVV10, rev-vdW-DF2 and r²SCAN+rVV10 with spin–orbit coupling a carrier spreads over the cell, unlike in HSE06. At the charge 0, r²SCAN+rVV10 has another shape or spin than HSE06, and rev-vdW-DF2 starts from that. In HSE06 the charge 0 is never the lowest (negative U).", "HSE06": 0.71, "screened hybrid": 0.71, "r²SCAN+rVV10": 0.68, "rev-vdW-DF2": 0.9}, {"member": "Ge_S", "note": "HSE06's gap is 2.23 eV. At the charge 0, r²SCAN+rVV10 has another shape or spin than HSE06, and rev-vdW-DF2 starts from that.", "HSE06": 0.27, "screened hybrid": 0.13, "r²SCAN+rVV10": 0.08, "rev-vdW-DF2": 0.27}, {"member": "As_S", "note": "HSE06's gap is 2.23 eV.", "HSE06": -0.29, "screened hybrid": -0.32, "r²SCAN+rVV10": -0.34, "rev-vdW-DF2": -0.29}, {"member": "Se_S", "note": "No such level was found in or near the gap."}, {"member": "Br_S", "note": "HSE06's gap is 2.23 eV. At the charge 0, r²SCAN+rVV10 has another shape or spin than HSE06, and rev-vdW-DF2 starts from that. In HSE06 the charge 0 is never the lowest (negative U).", "HSE06": 0.38, "screened hybrid": 0.38, "r²SCAN+rVV10": 0.37, "rev-vdW-DF2": 0.36}, {"member": "Sn_S", "note": "HSE06's gap is 2.23 eV.", "HSE06": 0.41, "screened hybrid": 0.28, "r²SCAN+rVV10": 0.26, "rev-vdW-DF2": 0.37}, {"member": "Sb_S", "note": "HSE06's gap is 2.23 eV.", "HSE06": -0.15, "screened hybrid": -0.15, "r²SCAN+rVV10": -0.21, "rev-vdW-DF2": -0.19}, {"member": "Te_S", "note": "No such level was found in or near the gap."}, {"member": "I_S", "note": "HSE06's gap is 2.23 eV. At the charge 0, r²SCAN+rVV10 has another shape or spin than HSE06, and rev-vdW-DF2 starts from that. At the charge -1, r²SCAN+rVV10 has another shape or spin than HSE06, and rev-vdW-DF2 starts from that. In HSE06 the charge 0 is never the lowest (negative U).", "HSE06": 0.38, "screened hybrid": 0.38, "r²SCAN+rVV10": 0.36, "rev-vdW-DF2": 0.36}, {"member": "Au_S", "note": "HSE06's gap is 2.23 eV.", "HSE06": 0.58, "screened hybrid": 0.57, "r²SCAN+rVV10": 0.51, "rev-vdW-DF2": 0.48}, {"member": "Bi_S", "note": "HSE06's gap is 2.23 eV.", "HSE06": -0.05, "screened hybrid": -0.07, "r²SCAN+rVV10": -0.1, "rev-vdW-DF2": -0.06}], "agreement": {"margin": 0.1, "all methods": {"on_each_member's_sign": {"agree": 14, "disagree": 0, "too_close_to_tell": 4}, "on_each_pair's_order": {"agree": 116, "disagree": 1, "too_close_to_tell": 36}}, "screened hybrid against HSE06": {"on_each_member's_sign": {"agree": 16, "disagree": 0, "too_close_to_tell": 2}, "on_each_pair's_order": {"agree": 127, "disagree": 0, "too_close_to_tell": 26}, "mean_difference": -0.0361, "mean_absolute_difference_as_percent_of_the_mean_size": 12.0, "mean_absolute_difference_in_changes_between_members_as_percent_of_their_mean_size": 15.6}, "r²SCAN+rVV10 against HSE06": {"on_each_member's_sign": {"agree": 15, "disagree": 0, "too_close_to_tell": 3}, "on_each_pair's_order": {"agree": 123, "disagree": 0, "too_close_to_tell": 30}, "mean_difference": -0.0922, "mean_absolute_difference_as_percent_of_the_mean_size": 21.4, "mean_absolute_difference_in_changes_between_members_as_percent_of_their_mean_size": 19.0}, "rev-vdW-DF2 against HSE06": {"on_each_member's_sign": {"agree": 16, "disagree": 0, "too_close_to_tell": 2}, "on_each_pair's_order": {"agree": 119, "disagree": 1, "too_close_to_tell": 33}, "mean_difference": -0.0283, "mean_absolute_difference_as_percent_of_the_mean_size": 17.9, "mean_absolute_difference_in_changes_between_members_as_percent_of_their_mean_size": 24.7}}}]}